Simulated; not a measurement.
{"formula": "EuB6", "space_group": "Pm-3m", "property": "the elastic constants, and the bulk, shear and Young's moduli", "method": {"name": "small strains, starting from the crystal as relaxed in RPBE", "program": "our DFT code", "run_in": "RPBE", "as_run": ["Our DFT code strained the relaxed crystal, in RPBE."], "in_general": "The cell is strained slightly along each independent direction, its atoms are relaxed, and the elastic constants are read from the stresses, in the ground state's own method and magnetic order. The moduli are Hill's means for a dense polycrystal at 0 K. They say how a perfect crystal gives at first, and nothing of when it yields or breaks. Our DFT code, VASP or ABINIT gives the forces and stresses, and our own scripts fit the constants to them. Outside our DFT code they also relax the atoms, and they correct VASP's stress for its cutoff."}, "notes": ["Our DFT code strained the relaxed crystal, in RPBE."], "caution": "Some of these results are doubtful; see the notes after them.", "structure": {"cell": {"a": 4.188}, "sites": [["Eu", "1a", 0, 0, 0], ["B", "6f", 0.2014, 0.5, 0.5]], "relaxed_in": "RPBE", "starting_structure": "a measured one from the Crystallography Open Database"}, "values": {"bulk_modulus_in_GPa": 145, "shear_modulus_in_GPa": 102, "Young's_modulus_in_GPa": 248}, "notes_on_the_results": {"notes": ["Elastic constants in GPa (atoms relaxed under strains of about 2%): C₁₁ = 417, C₁₂ = 8.7, C₄₄ = 61.6.", "A polycrystal, by Hill's mean: bulk modulus 145 GPa, shear modulus 102 GPa, Young's modulus 248 GPa, Poisson's ratio 0.21. The crystal is so anisotropic that the mean is only a rough guide, since Reuss's and Voigt's bounds put the shear modulus between 85.5 and 119 GPa."]}, "run_times": {"this_calculation": ["Our DFT code, RPBE relaxation in a fixed cell for the elastic constants, 3 runs (7 atoms, 16×16×16 k-mesh, spin-polarised): from 7 s (3 steps) to 75 s (5 steps) on 16 vCPUs (AMD EPYC), summing to 2.2 min."]}}